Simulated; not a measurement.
{"formula": "BaSc2Si3O10", "space_group": "P2_1/m", "property": "electric field gradients and quadrupole couplings", "method": {"name": "r²SCAN", "program": "dft", "known_error": "In our tests on 74 crystals, 83 quadrupole couplings of various elements lay typically 10% from the measured ones, and within 25% four times in five, though small ones can be far off."}, "notes": ["The gradients are for atoms at rest. Vzz is the tensor's principal value of largest size. A coupling is the size of eQVzz/h, for the isotope's tabulated quadrupole moment Q (Stone, IAEA, INDC(NDS)-0833, 2021). A site's number counts its element's sites in the structure's order.", "The remaining notes are on the crystal's structure and ground state.", "The gap in r²SCAN is typically 20 to 30% too narrow, by our tests."], "caution": "Some of these results are doubtful; see the notes after them.", "values": {"sites": {"Ba": {"Vzz_1e21_V_per_m2": 12.8, "asymmetry": 0.06, "isotope": "137Ba", "quadrupole_coupling_size_MHz": 73.2, "highest_NQR_line_MHz": 36.6}, "Sc": {"Vzz_1e21_V_per_m2": 2.69, "asymmetry": 0.89, "Vzz_axis": "towards a neighbouring O", "isotope": "45Sc", "quadrupole_coupling_size_MHz": 14.3, "highest_NQR_line_MHz": 2.81}, "Si1": {"Vzz_1e21_V_per_m2": -1.88, "asymmetry": 0.92}, "Si2": {"Vzz_1e21_V_per_m2": 3.21, "asymmetry": 0.68}, "O1": {"Vzz_1e21_V_per_m2": 4.24, "asymmetry": 0.53, "isotope": "17O", "quadrupole_coupling_size_MHz": 2.63, "highest_NQR_line_MHz": 0.751}, "O2": {"Vzz_1e21_V_per_m2": 4.83, "asymmetry": 0.08, "isotope": "17O", "quadrupole_coupling_size_MHz": 2.99, "highest_NQR_line_MHz": 0.895}, "O3": {"Vzz_1e21_V_per_m2": 4.24, "asymmetry": 0.39, "isotope": "17O", "quadrupole_coupling_size_MHz": 2.62, "highest_NQR_line_MHz": 0.765}, "O4": {"Vzz_1e21_V_per_m2": 4.78, "asymmetry": 0.23, "isotope": "17O", "quadrupole_coupling_size_MHz": 2.96, "highest_NQR_line_MHz": 0.878}, "O5": {"Vzz_1e21_V_per_m2": 4.91, "asymmetry": 0.39, "isotope": "17O", "quadrupole_coupling_size_MHz": 3.04, "highest_NQR_line_MHz": 0.888}, "O6": {"Vzz_1e21_V_per_m2": 7.49, "asymmetry": 0.46, "isotope": "17O", "quadrupole_coupling_size_MHz": 4.64, "highest_NQR_line_MHz": 1.34}}}, "structure": {"cell": {"a": 5.281, "b": 11.946, "c": 6.603, "beta": 107.19}, "sites": [["Ba", "2e", 0.2395, 0.25, 0.4757], ["Sc", "4f", 0.1518, 0.6018, 0.1777], ["Si", "2e", 0.427, 0.25, 0.0119], ["Si", "4f", 0.3029, 0.5537, 0.7105], ["O", "2e", 0.1239, 0.25, 0.8611], ["O", "2e", 0.6542, 0.25, 0.8929], ["O", "4f", 0.1018, 0.5425, 0.8576], ["O", "4f", 0.1485, 0.6116, 0.4865], ["O", "4f", 0.4565, 0.0609, 0.699], ["O", "4f", 0.4586, 0.1423, 0.1684]], "relaxed_in": "r²SCAN", "starting_structure": "a measured one from the Crystallography Open Database"}, "ground_state": {"method": "r²SCAN", "program": "dft", "energy_above_hull_meV_per_atom": 0, "magnetic_order": "none"}, "notes_on_the_results": {"notes": ["Where the asymmetry is near 1, Vzz's sign and axis say little."]}, "run_times": {"this_property": ["r²SCAN single point with electric field gradients (32 atoms, 96 k-points): 9 s on 16 vCPUs (AMD EPYC)."]}}